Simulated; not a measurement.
{"formula": "Nb4O5", "space_group": "P4_2/nmc", "property": "phonon spectrum", "method": {"name": "harmonic phonons by finite displacements in r²SCAN", "program": "The DFT code for the forces and phonopy 4.13 for the interpolation, with our own scripts for the force constants and sums", "known_error": "In our tests of r²SCAN on magnetic insulators, mostly with a U, the highest optical frequency at Γ, without any longitudinal shift, was typically 1% from the measured one and at worst 35% (17 crystals), and the entropy, which lacks the spins' part, up to 22% too low (4)."}, "notes": ["The force constants are from frozen waves at 6 distinct wavevectors, on a superlattice that is at least 9 Å across. One 10.5 Å across wasn't run, since it might have passed our limits on one calculation's memory, time or number of runs.", "Its magnetic state has less symmetry than its space group, as has any distortion that comes with it, which can split modes, and where it makes two kinds of one named point, the softer is listed.", "On a superlattice under 10 Å across the displacements may be off by 5% or more, since it has few of the long waves on which they rest.", "The sums over the modes are given whether or not the crystal survives to each temperature, and leave out anharmonicity, thermal expansion and the spins' part.", "An instability between the calculated wavevectors could be missed, as could a weak one to a uniform strain.", "The Debye temperature is that of a Debye spectrum with the same mean frequency, and can lie far from the usual one, which rests on the sound waves.", "The dispersion's lines are in the reciprocal axes of the conventional cell, and run from Γ up to the wave that doubles the primitive cell. A point with * is interpolated, which is least sure for the lowest branches, and can make a real mode imaginary. On a superlattice under 10 Å across, a low mode with * can be off by half or more, as one was in our test of HfVGe. The moments make some equivalent directions unlike. Each line is only one of those, and its indices don't say which. Without the LO–TO splitting, its longitudinal modes may be too low at ζ = 0, and any interpolated point is less sure.", "The remaining notes are on the crystal's structure and ground state.", "r²SCAN can choose the wrong magnetic order, or give one to a crystal that really has none."], "caution": "Some of these results are doubtful; see the notes after them.", "structure": {"origin_choice": 2, "cell": {"a": 6.657, "c": 4.818}, "sites": [["Nb", "8g", 0.25, 0.046, 0.0456], ["O", "2a", 0.75, 0.25, 0.75], ["O", "8f", 0.5365, 0.4635, 0.25]], "relaxed_in": "r²SCAN", "starting_structure": "a measured one from the Crystallography Open Database"}, "values": {"has_imaginary_modes": false, "highest_frequency_cm-1": 702, "optical_frequencies_at_gamma_cm-1": [133, 175, 180, 182, 197, 203, 205, 208, 208, 220, 220, 221, 224, 241, 248, 269, 273, 282, 290, 300, 301, 333, 338, 346, 352, 354, 356, 414, 418, 419, 425, 429, 440, 445, 448, 450, 451, 458, 463, 467, 485, 485, 496, 520, 575, 576, 647, 656, 657, 672, 691], "frequencies_at_zone_boundary_cm-1": {"X": [107, 107, 107, 107, 166, 166, 195, 195, 198, 198, 202, 202, 213, 213, 218, 218, 258, 258, 263, 263, 294, 294, 304, 304, 314, 314, 351, 351, 379, 379, 419, 419, 419, 419, 426, 426, 434, 434, 452, 452, 473, 473, 477, 477, 489, 489, 550, 550, 653, 653, 663, 663, 678, 678], "M": [111, 112, 132, 132, 151, 151, 177, 178, 205, 207, 220, 222, 240, 240, 245, 246, 246, 247, 253, 254, 275, 276, 298, 298, 300, 300, 358, 370, 374, 376, 401, 402, 412, 416, 432, 434, 448, 454, 454, 460, 463, 464, 474, 475, 491, 493, 572, 573, 659, 659, 660, 661, 661, 662], "Z": [125, 125, 151, 151, 158, 158, 182, 182, 184, 184, 186, 186, 213, 213, 215, 215, 256, 256, 292, 292, 302, 302, 302, 302, 313, 313, 354, 354, 377, 377, 414, 414, 431, 431, 447, 447, 456, 456, 462, 462, 474, 474, 477, 477, 488, 488, 580, 580, 589, 589, 634, 634, 640, 640], "R": [142, 142, 143, 143, 147, 147, 178, 178, 182, 182, 203, 203, 231, 231, 245, 245, 255, 255, 269, 269, 285, 285, 287, 287, 310, 310, 361, 361, 372, 372, 411, 411, 434, 434, 444, 444, 461, 461, 466, 466, 470, 470, 473, 473, 492, 492, 582, 582, 611, 611, 616, 616, 638, 638], "A": [145, 145, 164, 164, 164, 164, 170, 170, 173, 173, 216, 216, 237, 237, 238, 238, 268, 268, 269, 269, 272, 272, 278, 278, 301, 301, 358, 358, 364, 364, 390, 390, 454, 454, 456, 456, 457, 457, 464, 464, 473, 473, 474, 474, 485, 485, 599, 599, 616, 616, 617, 617, 621, 621]}, "dispersion_cm-1": {"(ζ, 0, 0)": {"ζ = 0": [0, 0, 0, 133, 175, 180, 182, 197, 203, 205, 208, 208, 220, 221, 221, 224, 241, 248, 269, 273, 282, 290, 300, 301, 333, 338, 346, 352, 354, 356, 414, 418, 419, 425, 429, 440, 445, 448, 450, 451, 458, 463, 467, 485, 485, 496, 520, 575, 576, 647, 656, 657, 672, 691], "ζ = 1/4*": [54, 55, 93, 135, 154, 180, 183, 186, 204, 204, 206, 215, 216, 217, 230, 233, 233, 241, 271, 276, 285, 288, 301, 302, 320, 331, 350, 353, 364, 367, 416, 421, 422, 423, 427, 432, 434, 440, 449, 459, 461, 468, 475, 482, 485, 494, 530, 568, 613, 649, 656, 659, 671, 697], "ζ = 1/2": [107, 107, 107, 107, 166, 166, 195, 195, 198, 198, 202, 202, 213, 213, 218, 218, 258, 258, 263, 263, 294, 294, 304, 304, 314, 314, 351, 351, 379, 379, 419, 419, 419, 419, 426, 426, 434, 434, 452, 452, 473, 473, 477, 477, 489, 489, 550, 550, 653, 653, 663, 663, 678, 678]}, "(ζ, ζ, 0)": {"ζ = 0": [0, 0, 0, 133, 175, 180, 182, 197, 203, 205, 208, 208, 220, 221, 221, 224, 241, 248, 269, 273, 282, 290, 300, 301, 333, 338, 346, 352, 354, 356, 414, 418, 419, 425, 429, 440, 445, 448, 450, 451, 458, 463, 467, 485, 485, 496, 520, 575, 576, 647, 656, 657, 672, 691], "ζ = 1/4*": [73, 74, 128, 147, 150, 156, 160, 188, 201, 203, 206, 211, 218, 222, 236, 239, 245, 247, 262, 272, 281, 289, 297, 299, 308, 324, 356, 363, 365, 370, 414, 420, 421, 424, 426, 431, 434, 443, 446, 446, 469, 469, 475, 478, 487, 495, 541, 577, 618, 653, 657, 658, 667, 689], "ζ = 1/2": [111, 112, 132, 132, 151, 151, 177, 178, 205, 207, 220, 222, 240, 240, 245, 246, 246, 247, 253, 254, 275, 276, 298, 298, 300, 300, 358, 370, 374, 376, 401, 402, 412, 416, 432, 434, 448, 454, 454, 460, 463, 464, 474, 475, 491, 493, 572, 573, 659, 659, 660, 661, 661, 662]}, "(0, 0, ζ)": {"ζ = 0": [0, 0, 0, 133, 175, 180, 182, 197, 203, 205, 208, 208, 220, 221, 221, 224, 241, 248, 269, 273, 282, 290, 300, 301, 333, 338, 346, 352, 354, 356, 414, 418, 419, 425, 429, 440, 445, 448, 450, 451, 458, 463, 467, 485, 485, 496, 520, 575, 576, 647, 656, 657, 672, 691], "ζ = 1/4*": [74, 74, 127, 149, 165, 170, 175, 177, 196, 196, 199, 201, 210, 212, 212, 230, 260, 264, 268, 282, 283, 299, 299, 305, 323, 332, 351, 354, 366, 366, 412, 422, 431, 437, 440, 440, 446, 453, 458, 461, 462, 465, 472, 474, 475, 494, 536, 581, 583, 628, 645, 648, 660, 664], "ζ = 1/2": [125, 125, 151, 151, 158, 158, 182, 182, 184, 184, 186, 186, 213, 213, 215, 215, 256, 256, 292, 292, 302, 302, 302, 302, 313, 313, 354, 354, 377, 377, 414, 414, 431, 431, 447, 447, 456, 456, 462, 462, 474, 474, 477, 477, 488, 488, 580, 580, 589, 589, 634, 634, 640, 640]}}, "density_of_states": {"bin_width_cm-1": 40, "percent_of_modes": [0, 1, 2, 6, 10, 10, 9, 10, 3, 5, 9, 16, 4, 1, 3, 4, 6, 0]}, "mean_frequency_cm-1": 359, "mean_frequency_by_element_cm-1": {"Nb": 234, "O": 459}, "debye_temperature_of_the_mean_frequency_K": 689, "widest_gap_cm-1": 24, "branch_groups": [{"branches": 26, "range_cm-1": [0, 338], "kinetic_energy_percent": {"Nb": 85, "O": 15}}, {"branches": 4, "range_cm-1": [346, 379], "kinetic_energy_percent": {"O": 84, "Nb": 16}}, {"branches": 16, "range_cm-1": [390, 496], "kinetic_energy_percent": {"O": 93}}, {"branches": 8, "range_cm-1": [520, 702], "kinetic_energy_percent": {"O": 96}}], "zero_point_energy_meV_per_atom": 66.8, "vibrational_free_energy_meV_per_atom": {"50 K": 67, "100 K": 66, "200 K": 59, "298 K": 45, "600 K": -35, "1000 K": -196}, "vibrational_entropy_J_per_K_mol_atoms": {"50 K": 0.5, "100 K": 3.0, "200 K": 10.4, "298 K": 17.2, "600 K": 32.3, "1000 K": 44.5}, "isochoric_heat_capacity_J_per_K_mol_atoms": {"50 K": 1.5, "100 K": 6.5, "200 K": 14.9, "298 K": 19.2, "600 K": 23.2, "1000 K": 24.3}, "isochoric_specific_heat_at_298_K_J_per_g_K": 0.382, "mean_on_site_force_constant_N_per_m": {"Nb": 343, "O": 213}, "rms_displacement_along_one_axis_at_298_K_Å": {"Nb": 0.049, "O": 0.065}, "rms_displacement_along_one_axis_at_0_K_Å": {"Nb": 0.03, "O": 0.051}, "rms_displacement_by_axis_at_298_K_Å": {"Nb": {"c": 0.051, "perpendicular to c": 0.049}, "O": {"c": 0.064, "perpendicular to c": 0.065}}}, "ground_state": {"method": "r²SCAN", "program": "dft", "energy_above_hull_meV_per_atom": 14, "magnetic_order": "antiferromagnetic"}, "notes_on_the_results": {"notes": ["No Born charges could be had, so the LO–TO splitting is left out near Γ, and the top of each band of modes may be too low. So may the highest frequency, and any gap between the bands may be too wide or not be real.", "The zone's boundary is listed only where a wave doubles the cell. The softest mode there has 86% of its kinetic energy on Nb and 14% on O, and moves the atoms mostly along c. Nb moves furthest.", "The forces are those of its calculated antiferromagnetic order at 0 K.", "The remaining notes are on the crystal's structure and ground state.", "In r²SCAN, a gap as narrow as this crystal's is often half the real one, or less."]}, "run_times": {"this_property": ["r²SCAN single point, 67 runs (spin-polarised): from 59 s (36 atoms, 192 k-points) to 5.3 min (72 atoms, 96 k-points) on 16 vCPUs, summing to 3.7 h.", "PBEsol+U single point (36 atoms, 24 k-points, spin-polarised): 23 s on 4 vCPUs (AMD EPYC).", "PBEsol+U single point, 2 runs (36 atoms, spin-polarised): 20 s (90 k-points) and 24 s (96 k-points) on 16 vCPUs (AMD EPYC).", "PBEsol+U relaxation (36 atoms, 54 k-points, spin-polarised, 7 steps): 26 s on 16 vCPUs (AMD EPYC).", "PBEsol+U single point with band energies, 3 runs (36 atoms, 90 k-points, spin-polarised): from 24 s (bands at 27 k-points) to 42 s (bands at 62 k-points) on 16 vCPUs (AMD EPYC), summing to 1.7 min.", "PBEsol+U DFPT permittivity and Born charges with their ground state, 2 runs (36 atoms, spin-polarised): 26 min (60 k-points, 432-point k-mesh for the field's response in a reduced basis) and 2.8 h (224 k-points, 896-point k-mesh for the field's response in a reduced basis) on 32 vCPUs.", "phonopy, phonon spectrum and thermal properties from given force constants (18 atoms): 4 s on 4 vCPUs (Intel Xeon).", "phonopy, phonon density of states from given force constants (18 atoms): 2 s on 4 vCPUs (AMD EPYC).", "phonopy, phonon dispersion from given force constants (18 atoms): 2 s on 4 vCPUs (AMD EPYC).", "Together these used 163 vCPU-hours."]}}